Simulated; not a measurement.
{"formula": "CsMnPuS3", "space_group": "Cmcm", "property": "lattice thermal conductivity", "of": {"temperature_K": 300}, "method": {"name": "harmonic phonons by finite displacements in r²SCAN+rVV10", "program": "The DFT code for the forces and phonopy 4.13 for the interpolation, with our own scripts for the force constants and sums"}, "notes": ["Wavevectors q are in the reciprocal axes of the conventional cell.", "The vibrations are calculated without spin–orbit coupling, which can shift them with such heavy atoms.", "We haven't tested the vibrations of any compound of Np, Pu, Am or Cm against measurement.", "The remaining notes are on the crystal's structure and ground state.", "A partly filled 5f shell has several states in r²SCAN, and a calculation can end in one that is up to 0.1 eV per atom above the lowest, with another gap and another ranking of the magnetic orders.", "r²SCAN puts the filled 5f levels of plutonium too high and the empty ones too low, so the real gap may be much wider than r²SCAN's.", "The ground state's two gaps alone don't show whether spin–orbit coupling has inverted the bands.", "With spin–orbit coupling a gap in r²SCAN+rVV10 is usually too narrow, unless the bands are inverted, so it needn't be nearer the real one than the gap without.", "r²SCAN+rVV10 can choose the wrong magnetic order, or give one to a crystal that really has none."], "caution": "Some of these results are doubtful; see the notes after them.", "structure": {"cell": {"a": 4.14, "b": 15.112, "c": 10.758}, "sites": [["Cs", "4c", 0, 0.2619, 0.25], ["Mn", "4c", 0, 0.5388, 0.25], ["Pu", "4a", 0, 0, 0], ["S", "4c", 0, 0.9508, 0.25], ["S", "8f", 0, 0.3834, 0.5595]], "relaxed_in": "r²SCAN+rVV10", "starting_structure": "a calculated one from the Alexandria database"}, "values": {"conductivity_W_per_m_K": null}, "ground_state": {"method": "r²SCAN+rVV10", "program": "dft", "energy_above_hull_meV_per_atom": 11, "magnetic_order": "ferrimagnetic"}, "notes_on_the_results": {"notes": ["No conductivity was calculated, since the Boltzmann equation needs every phonon to be real.", "Harmonic force constants are symmetric, but those from this crystal's frozen waves depart from that by up to 1.4 eV/Å², where under 0.01 is usual. So the waves' forces are unsound, perhaps because the electrons didn't keep one state as the atoms moved, and they don't show whether the crystal would distort. None of the spectrum's numbers counts as a value.", "There are imaginary modes at 2 of the 6 wavevectors that were calculated. The lowest calculated mode is 311i cm⁻¹ at q = (1/2, 1/2, 0). It has 94% of its kinetic energy on S. S moves furthest.", "In a magnet with a gap, an imaginary mode of over half the spectrum's highest frequency may mean that the electrons' calculated state is itself unstable, or nearly so, to another order of charges or orbitals. Its size may then be far off, and it needn't show that the real crystal distorts.", "The remaining notes are on the crystal's structure and ground state.", "The ground state's moments on plutonium are the spins alone, without the orbital moments that spin–orbit coupling brings. The real moments on plutonium, and their order, may be quite different, or they may vanish."], "on_the_method": {"known_error": "This calculation's forces are unsound, so the errors that the method had in our tests don't apply to it."}}, "run_times": {"this_property": ["r²SCAN+rVV10 single point, 34 runs (spin-polarised): from 2.5 min (12 atoms, 192 k-points) to 60 min (24 atoms, 96 k-points) on 16 vCPUs (Intel Xeon), summing to 9.4 h.", "r²SCAN+rVV10 single point, 21 runs (24 atoms, 96 k-points, spin-polarised): 15 to 32 min each on 32 vCPUs, summing to 8.6 h.", "r²SCAN+rVV10 single point, with its SCF unconverged, 10 runs (24 atoms, 96 k-points, spin-polarised): 28 to 60 min each on 16 vCPUs (Intel Xeon), summing to 7.3 h.", "PBEsol+U single point, 5 runs (12 atoms, spin-polarised): from 13 s (20 k-points, light settings) to 71 s (48 k-points) on 4 vCPUs, summing to 3.3 min.", "PBEsol+U single point (12 atoms, 48 k-points, spin-polarised): 3.2 min on 16 vCPUs (Intel Xeon).", "PBEsol+U search for the lowest filling of the orbitals, 2 runs (12 atoms, 10 k-points, spin-polarised, light settings): 15 s to 1.9 min each on 4 vCPUs (Intel Xeon).", "PBEsol+U relaxation (12 atoms, 48 k-points, spin-polarised, 6 steps): 65 s on 16 vCPUs (Intel Xeon).", "PBEsol+U single point with band energies, 2 runs (12 atoms, 120 k-points, spin-polarised): 19 s (bands at 25 k-points) and 26 s (bands at 52 k-points) on 16 vCPUs (Intel Xeon).", "PBEsol+U DFPT permittivity and Born charges with their ground state (12 atoms, 81 k-points, 160-point k-mesh for the field's response in a reduced basis, 384-point k-mesh for the sum of the electric susceptibility, spin-polarised): 2.7 min on 16 vCPUs (AMD EPYC).", "phonopy, phonon spectrum and thermal properties from given force constants (12 atoms): 3 s on 4 vCPUs (AMD EPYC).", "phonopy, phonon density of states from given force constants (12 atoms): 2 s on 4 vCPUs (AMD EPYC).", "Together these used 545 vCPU-hours."]}}